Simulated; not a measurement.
{"formula": "PbV2(P2O7)2", "space_group": "P-1", "property": "magnetic ground state among collinear orders", "method": {"name": "r²SCAN+U (U = 1 eV on V)", "program": "dft", "known_error": "On oxides and halides with a U in our tests, it told rightly whether a magnet has a net moment or is an antiferromagnet in 158 of 184, missed measured ordered moments by 0.3 μB on average, and gave an order to 10 of 11 that really have none. Its competing phases and elements may have used one too. Put on one zero, their energies agreed within 0.13 meV per atom in nine of ten, but about one magnetic run in fifty ended in another state."}, "notes": ["The moments are spins alone, and a site's is that within a sphere whose radius is about 0.4 of its atom's shortest bond.", "A label such as V1 counts that element's sites, in the structure's order.", "The values with spin–orbit coupling rest on a further run, with no atom moved and the spins started along c. All the others leave it out.", "In our tests on oxides, the gap in r²SCAN with a U missed measured ones by 0.5 eV on average, and was about as often too wide as too narrow."], "caution": "Some of these results are doubtful; see the notes after them.", "values": {"magnetic_order": "ferromagnetic", "kind_of_order_is_decided_in_this_method": false, "net_moment_μB_per_formula_unit": 4.0, "magnetisation_T": 0.18, "site_moments_μB": {"V1": 1.53, "V2": 1.54}, "with_spin_orbit": {"sizes_of_spin_moments_μB": {"V": 1.54}, "net_spin_moment_μB_per_formula_unit": 4.0}, "without_it_on_the_same_k_points": {"sizes_of_spin_moments_μB": {"V": 1.54}, "net_spin_moment_μB_per_formula_unit": 4.0}, "list_of_orders": [{"order": "spins opposed in none of the V1–V1 pairs at 4.82 Å, all of the V1–V2 pairs at 5.37 Å and all of the V1–V1 pairs at 7.14 Å", "energy_meV_per_magnetic_atom": -0.3}, {"order": "parallel spins", "energy_meV_per_magnetic_atom": 0}, {"order": "spins opposed in all of the V1–V1 pairs at 4.82 Å, all of the V1–V2 pairs at 5.37 Å and none of the V1–V1 pairs at 7.14 Å", "energy_meV_per_magnetic_atom": 0.7}]}, "structure": {"cell": {"a": 4.821, "b": 7.137, "c": 7.925, "alpha": 89.37, "beta": 87.33, "gamma": 73.77}, "sites": [["Pb", "1a", 0, 0, 0], ["V", "1b", 0, 0, 0.5], ["V", "1e", 0.5, 0.5, 0], ["P", "2i", 0.0248, 0.3864, 0.2498], ["P", "2i", 0.3831, 0.2259, 0.7048], ["O", "2i", 0.0835, 0.2063, 0.3565], ["O", "2i", 0.1262, 0.6474, 0.9104], ["O", "2i", 0.1804, 0.0945, 0.7082], ["O", "2i", 0.2, 0.4411, 0.6496], ["O", "2i", 0.2948, 0.4473, 0.2063], ["O", "2i", 0.3781, 0.8285, 0.4288], ["O", "2i", 0.4811, 0.2395, 0.8856]], "relaxed_in": "r²SCAN+U (U = 1 eV on V)", "starting_structure": "a measured one from the Crystallography Open Database"}, "ground_state": {"method": "r²SCAN+U", "program": "dft", "energy_above_hull_meV_per_atom": 0}, "notes_on_the_results": {"notes": ["By their coarse meshes of k-points, the list's energies can be several meV off.", "The magnetic order is undecided, since the lowest states are too close to rank with confidence. One of them has opposed spins and no net moment, and the values are for another.", "No state is clearly lower than this one, of those found from 14 collinear starts. The list's distances and energies, per V, are from rougher runs with fewer k-points, on the structure relaxed from parallel spins. With the full k-points, and relaxed only where that promised a gain, the best other state lies 0.3 meV per V lower. That is so slight that parallel spins are shown by convention. The gap depends on the order: in r²SCAN+U and on the same k-points, another state, with opposed spins and no net moment, has a gap that is 0.12 eV wider. The list leaves out further states, from +0.8 up.", "The electrons with a U may settle in several states, and this is the lowest that a search found in this cell."]}}